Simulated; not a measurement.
{"formula": "MgNi4Si2", "space_group": "I4/mcm", "property": "relaxed structure and formation energy", "method": {"name": "r²SCAN", "program": "dft", "known_error": "On alloys and other crystals with few anions or none in our tests, it missed measured formation enthalpies by 0.05 eV per atom and volumes by 1.5% on average. Its competing phases and elements may have used any of our builds. Put on one zero, their energies agreed within 0.13 meV per atom in nine of ten, but about one magnetic run in fifty ended in another state."}, "notes": ["The hull is built from a list of measured and predicted phases of these elements, in the same method. Most of those were relaxed by a learned potential and then loosely by DFT, which in a few left the potential's cell as it was.", "In our tests the cohesive energies of 22 transition metals missed by 0.4 eV per atom on average, and a compound carries its elements' errors in proportion.", "The states at the Fermi level are averaged over about 0.1 eV.", "The formation energy is relative to hcp Mg, ferromagnetic fcc Ni and diamond Si.", "Our list of phases has no other structure of this formula, so none was compared."], "structure": {"cell": {"a": 6.848, "c": 7.432}, "sites": [["Mg", "4a", 0, 0, 0.25], ["Ni", "16l", 0.1462, 0.6462, 0.1604], ["Si", "8h", 0.3492, 0.8492, 0]], "relaxed_in": "r²SCAN", "before_relaxation": {"source": "a guess, made by putting other elements into a structure that a learned potential had relaxed, and scaling its cell", "space_group": "I4/mcm", "cell": {"a": 7.084, "c": 7.107}, "sites": [["Mg", "4a", 0, 0, 0.25], ["Ni", "16l", 0.1449, 0.6449, 0.1619], ["Si", "8h", 0.3487, 0.8487, 0]]}}, "values": {"formation_energy_eV_per_atom": -0.442, "energy_above_hull_meV_per_atom": 85, "cohesive_energy_eV_per_atom": 4.68, "band_gap_eV": 0.0, "states_at_fermi_level_per_eV_per_atom": 0.45, "unenhanced_sommerfeld_coefficient_mJ_per_K2_per_mol_of_atoms": 1.06, "density_g_per_cm3": 6.01, "volume_Å3_per_atom": 12.45, "magnetic_order": "none", "dimensions_of_bonding": 3, "is_polar": false, "nearest_neighbours_Å": {"Ni–Si": 2.3, "Mg–Ni": 2.71}, "neighbours": {"Mg": "8 Ni at 2.71 Å and 8 Si at 3.20 Å", "Ni": "4 Si (1 at 2.30, 2 at 2.36 and 1 at 2.52 Å), 4 Ni (1 at 2.38, 2 at 2.40 and 1 at 2.41 Å) and 2 Mg at 2.71 Å", "Si": "8 Ni (2 at 2.30, 4 at 2.36 and 2 at 2.52 Å), 1 Si at 2.92 Å and 4 Mg at 3.20 Å"}, "shortest_distances_of_other_pairs_Å": {"Mg–Mg": 3.72}, "lowest_mixture_of_other_formulas": [{"formula": "Mg6Ni16Si7", "space_group": "Fm-3m", "share_of_atoms": 0.691, "formation_energy_eV_per_atom": -0.534, "structure_is_from": "the Materials Project"}, {"formula": "Ni2Si", "space_group": "Pnma", "share_of_atoms": 0.214, "formation_energy_eV_per_atom": -0.529, "structure_is_from": "the Materials Project"}, {"formula": "NiSi", "space_group": "Pnma", "share_of_atoms": 0.095, "formation_energy_eV_per_atom": -0.475, "structure_is_from": "the Materials Project"}], "energy_above_that_mixture_meV_per_atom": 85}, "notes_on_the_results": {"notes": ["DFT reaches this structure both by itself and after a learned potential has taken the relaxation's first steps. No distortion of lower symmetry was looked for, except any that an order of spins or orbitals brings, so the crystal may be unstable against one.", "No lower state came from starting with parallel spins."]}, "run_times": {"relaxation_and_ground_state": ["The learned potential PET-OMat, first guess at the structure, which DFT may not use (14 atoms): 10 s on 4 vCPUs (AMD EPYC).", "r²SCAN single point, 6 runs (14 atoms): from 10 s (75 k-points, spin-polarised) to 24 s (8×8×8 k-mesh) on 4 vCPUs (AMD EPYC), summing to 91 s.", "r²SCAN relaxation (14 atoms, 6×6×6 k-mesh, 6 steps): 11 s on 16 vCPUs (AMD EPYC).", "r²SCAN relaxation (14 atoms, 5×5×5 k-mesh, 5 steps): 16 s on 4 vCPUs (AMD EPYC).", "r²SCAN single point with band energies (14 atoms, 256 k-points, bands at 145 k-points): 11 s on 16 vCPUs (AMD EPYC).", "Together these used 14 vCPU-minutes."]}}